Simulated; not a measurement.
{"material": "amorphous Zn₀.₉Hf₀.₁O₀.₆₇N₀.₂₉ on Si", "family": "amorphous insulators on silicon, germanium and other cubic channels", "design": {"channel": "Si", "host": "Zn", "guest": "Hf", "share": 0.1, "nitrogen": 0.3}, "what": "one cell of amorphous Zn₀.₉Hf₀.₁O₀.₆₇N₀.₂₉", "formula": "Hf7Zn63N20O47", "method": "Quenched from the melt with the learned potential PET-MAD, which also gave the vibrations, and relaxed with its cell in r²SCAN (our DFT code). The gap with vibrations is from one snapshot, so its difference from the gap at rest is noisy. A gap is at Γ. It passes over one filled level for every 20 anions, and up to as many empty ones that are spread over fewer than ten atoms. The optical permittivity is from r²SCAN in VASP.", "check_against_measurements": {"summary": "This method failed its check, against internal photoemission from one group on 12 channels and photoemission from seven groups on silicon. Between channels, a change in the insulator's conduction edge over the channel's valence edge was 0.68 eV off (root mean square), where 0.5 was allowed and predicting no change gives 0.70. A change of insulator was 0.69 eV off for electrons, against 0.64, and 0.87 for holes, against 0.92. Without silica, both were about twice as far off as predicting no change. Against internal photoemission, the conduction edges of insulators other than silica lay 0.5 eV too low on silicon, on average, and 0.5 eV too high on germanium. Barriers for holes were 0.7 eV too high on average, and Al₂O₃'s and HfO₂'s on silicon 0.9 to 2.3 eV too high. Nine of the alloy channels weren't compared, SiGe among them. The channel's gap, which the barrier for electrons subtracts, is unchecked, as are the density, the permittivity and the bonds.", "properties": {}}, "caveats": ["By our own rule, a cell is partly crystallised if its cations' strongest Bragg peak is over half a perfect crystal's. Glassy ones have 0.15 to 0.4 of it, and some lie between.", "The hybrid's gaps of these glasses can miss those of real films by about 2 eV either way. Silica's is 9.9 eV against a measured 8.9 (Afanas'ev and Stesmans, 2000)."], "quench_ps": 15.3, "partly_crystallised": false, "density_g_cm3": 5.614, "optical_permittivity_zz": 4.766, "gap_ev": {"r2scan": 1.201, "hse06": 2.159, "dielectric_dependent_pbe0": 2.55, "dielectric_dependent_pbe0_with_vibrations": 2.357}, "cations": {"Hf": {"anions_around": 5.286, "median_bond_angstrom": 2.092}, "Zn": {"anions_around": 3.508, "median_bond_angstrom": 1.971}}, "largest_force_left_ev_angstrom": 0.056, "structure_from_learned_potential": {"lattice_angstrom": [[12.392, 0.0, 0.0], [0.0, 12.392, 0.0], [0.0, 0.0, 12.392]], "sites_fractional": [["Hf", 0.9304, 0.3649, 0.0159], ["Zn", 0.6744, 0.4488, 0.9575], ["N", 0.0569, 0.4564, 0.7422], ["Zn", 0.2842, 0.1894, 0.1036], ["N", 0.4063, 0.3941, 0.4091], ["O", 0.5232, 0.2002, 0.5516], ["O", 0.0789, 0.8861, 0.7513], ["O", 0.1777, 0.2572, 0.4875], ["Zn", 0.8521, 0.1567, 0.6583], ["Zn", 0.0277, 0.7985, 0.4841], ["O", 0.4373, 0.8403, 0.2368], ["O", 0.0395, 0.4787, 0.0007], ["Zn", 0.0052, 0.4737, 0.6067], ["N", 0.7174, 0.6676, 0.6362], ["Zn", 0.229, 0.93, 0.5048], ["O", 0.5339, 0.1778, 0.0604], ["N", 0.4839, 0.806, 0.7155], ["Hf", 0.2476, 0.6915, 0.9788], ["Zn", 0.8571, 0.4141, 0.3893], ["O", 0.9971, 0.8829, 0.2362], ["N", 0.252, 0.5437, 0.0507], ["O", 0.0546, 0.6223, 0.2556], ["Zn", 0.1234, 0.1868, 0.9361], ["Hf", 0.4221, 0.562, 0.3901], ["Zn", 0.9191, 0.8781, 0.1002], ["Zn", 0.3315, 0.7151, 0.2143], ["Zn", 0.5516, 0.7943, 0.1457], ["Zn", 0.1598, 0.7446, 0.7111], ["N", 0.7984, 0.4597, 0.0516], ["Zn", 0.4143, 0.8384, 0.3943], ["Zn", 0.4185, 0.471, 0.8702], ["O", 0.1543, 0.4061, 0.2587], ["Zn", 0.5168, 0.2558, 0.197], ["O", 0.9691, 0.9631, 0.4859], ["Zn", 0.6581, 0.9266, 0.9421], ["O", 0.9366, 0.2933, 0.1583], ["Zn", 0.6886, 0.158, 0.0198], ["Zn", 0.4479, 0.4298, 0.589], ["O", 0.7448, 0.4694, 0.8133], ["Hf", 0.8933, 0.1361, 0.2005], ["Zn", 0.7879, 0.2976, 0.8183], ["O", 0.7488, 0.0494, 0.9309], ["Zn", 0.2352, 0.6655, 0.5133], ["Zn", 0.0374, 0.312, 0.4724], ["Zn", 0.0175, 0.7966, 0.8702], ["Zn", 0.0997, 0.7683, 0.2136], ["Zn", 0.517, 0.2908, 0.4242], ["N", 0.1759, 0.1953, 0.7779], ["O", 0.5854, 0.5809, 0.3858], ["N", 0.159, 0.7908, 0.5541], ["Zn", 0.3262, 0.967, 0.2495], ["Zn", 0.6147, 0.4778, 0.7372], ["Zn", 0.3008, 0.3667, 0.295], ["N", 0.7292, 0.3256, 0.4013], ["O", 0.6797, 0.2905, 0.935], ["O", 0.511, 0.5759, 0.8018], ["N", 0.9851, 0.4576, 0.4596], ["Zn", 0.5733, 0.2226, 0.6984], ["O", 0.2682, 0.6292, 0.6778], ["N", 0.3282, 0.0439, 0.1182], ["Zn", 0.2675, 0.3782, 0.4994], ["Zn", 0.7376, 0.3554, 0.1493], ["Zn", 0.9081, 0.6449, 0.3225], ["O", 0.2532, 0.9026, 0.9032], ["Zn", 0.1033, 0.5136, 0.3698], ["O", 0.9186, 0.0448, 0.0789], ["N", 0.2204, 0.781, 0.1182], ["Zn", 0.809, 0.7449, 0.9482], ["Zn", 0.3103, 0.2787, 0.7688], ["Zn", 0.4176, 0.6652, 0.6898], ["Zn", 0.1491, 0.1848, 0.6203], ["Zn", 0.1942, 0.4058, 0.9855], ["O", 0.2122, 0.932, 0.3431], ["Zn", 0.4774, 0.0854, 0.4628], ["Zn", 0.712, 0.3125, 0.5528], ["N", 0.7948, 0.0389, 0.3102], ["O", 0.9001, 0.6634, 0.8486], ["O", 0.4544, 0.5916, 0.5537], ["Hf", 0.1843, 0.0092, 0.7827], ["O", 0.9094, 0.0404, 0.7397], ["O", 0.6675, 0.7786, 0.8817], ["N", 0.0331, 0.1445, 0.2956], ["O", 0.3711, 0.3129, 0.167], ["O", 0.6119, 0.9344, 0.1075], ["N", 0.1608, 0.2691, 0.0569], ["N", 0.3978, 0.9591, 0.4818], ["O", 0.8384, 0.7395, 0.1023], ["Zn", 0.8051, 0.7203, 0.5305], ["N", 0.7288, 0.2401, 0.6849], ["Zn", 0.4741, 0.0323, 0.0637], ["Zn", 0.871, 0.9109, 0.3656], ["Zn", 0.8109, 0.5926, 0.1276], ["Zn", 0.5535, 0.5344, 0.1434], ["O", 0.7394, 0.2012, 0.1687], ["O", 0.811, 0.5319, 0.2824], ["Zn", 0.2468, 0.926, 0.057], ["O", 0.5979, 0.3998, 0.2067], ["O", 0.3991, 0.7359, 0.9323], ["O", 0.4683, 0.2835, 0.7964], ["O", 0.975, 0.1988, 0.5677], ["Hf", 0.9119, 0.05, 0.9017], ["Zn", 0.0924, 0.0021, 0.2853], ["O", 0.5957, 0.6656, 0.0794], ["Zn", 0.52, 0.2774, 0.941], ["O", 0.3156, 0.3867, 0.6469], ["N", 0.9281, 0.2503, 0.8909], ["O", 0.5087, 0.4448, 0.9979], ["O", 0.341, 0.7063, 0.3818], ["Zn", 0.0947, 0.2669, 0.2047], ["O", 0.6025, 0.4325, 0.5928], ["N", 0.131, 0.6911, 0.8641], ["O", 0.5456, 0.1652, 0.3282], ["Hf", 0.4073, 0.8821, 0.8456], ["Zn", 0.63, 0.7623, 0.7244], ["Zn", 0.7062, 0.1785, 0.3404], ["O", 0.5084, 0.9718, 0.9222], ["Zn", 0.9967, 0.1085, 0.4429], ["O", 0.0782, 0.0424, 0.9113], ["O", 0.3421, 0.9866, 0.737], ["Zn", 0.3687, 0.4587, 0.1047], ["O", 0.1573, 0.0283, 0.6141], ["Zn", 0.6165, 0.5912, 0.5405], ["Zn", 0.1276, 0.5282, 0.1468], ["Zn", 0.4311, 0.9099, 0.6185], ["Zn", 0.6649, 0.4597, 0.3384], ["Zn", 0.2143, 0.4902, 0.7246], ["Zn", 0.0326, 0.5664, 0.8587], ["O", 0.2793, 0.4173, 0.8555], ["Zn", 0.8019, 0.6029, 0.7529], ["Zn", 0.0043, 0.9668, 0.6372], ["O", 0.414, 0.5706, 0.2215], ["N", 0.8912, 0.7623, 0.42], ["O", 0.2409, 0.5284, 0.4426], ["Zn", 0.5476, 0.6743, 0.9288], ["Zn", 0.6979, 0.987, 0.2115], ["O", 0.9094, 0.8828, 0.9382], ["Zn", 0.0425, 0.306, 0.7878]]}, "structure_after_r2scan": {"lattice_angstrom": [[12.558, -0.021, 0.143], [-0.021, 12.005, 0.094], [0.143, 0.094, 12.559]], "sites_fractional": [["Hf", 0.9175, 0.3679, 0.0031], ["Zn", 0.6713, 0.4541, 0.9565], ["N", 0.0592, 0.4487, 0.7241], ["Zn", 0.2921, 0.1919, 0.1015], ["N", 0.4131, 0.3924, 0.4125], ["O", 0.5255, 0.2039, 0.5544], ["O", 0.0795, 0.8823, 0.7523], ["O", 0.1788, 0.2524, 0.4829], ["Zn", 0.8487, 0.1533, 0.6719], ["Zn", 0.0254, 0.7889, 0.4867], ["O", 0.4357, 0.8423, 0.2372], ["O", 0.0338, 0.4657, 0.9688], ["Zn", 0.011, 0.4271, 0.5888], ["N", 0.7144, 0.6673, 0.6372], ["Zn", 0.2234, 0.9308, 0.507], ["O", 0.5393, 0.1751, 0.0686], ["N", 0.4855, 0.8125, 0.7159], ["Hf", 0.2448, 0.6971, 0.977], ["Zn", 0.8561, 0.3961, 0.3966], ["O", 0.9955, 0.898, 0.2419], ["N", 0.2477, 0.545, 0.0548], ["O", 0.0651, 0.6312, 0.2679], ["Zn", 0.1331, 0.1845, 0.9342], ["Hf", 0.4253, 0.5655, 0.3913], ["Zn", 0.9225, 0.8817, 0.106], ["Zn", 0.33, 0.7153, 0.2139], ["Zn", 0.5467, 0.7906, 0.1462], ["Zn", 0.1587, 0.7408, 0.7102], ["N", 0.7919, 0.4693, 0.049], ["Zn", 0.4137, 0.8451, 0.3916], ["Zn", 0.4223, 0.4617, 0.8621], ["O", 0.1609, 0.3994, 0.2672], ["Zn", 0.5167, 0.2529, 0.2026], ["O", 0.9633, 0.9681, 0.4898], ["Zn", 0.6565, 0.9257, 0.9424], ["O", 0.9438, 0.2967, 0.1438], ["Zn", 0.6928, 0.1588, 0.027], ["Zn", 0.4523, 0.4267, 0.5867], ["O", 0.7432, 0.4714, 0.8126], ["Hf", 0.8932, 0.1402, 0.2027], ["Zn", 0.7794, 0.2961, 0.8163], ["O", 0.7532, 0.047, 0.9397], ["Zn", 0.2403, 0.6656, 0.5156], ["Zn", 0.0685, 0.3018, 0.3912], ["Zn", 0.0219, 0.7934, 0.8753], ["Zn", 0.1107, 0.7914, 0.233], ["Zn", 0.5362, 0.2998, 0.4228], ["N", 0.1734, 0.1941, 0.7752], ["O", 0.5874, 0.5902, 0.3823], ["N", 0.1527, 0.7876, 0.5546], ["Zn", 0.3149, 0.9654, 0.2485], ["Zn", 0.623, 0.4847, 0.7284], ["Zn", 0.3101, 0.3673, 0.3007], ["N", 0.7215, 0.3196, 0.4043], ["O", 0.6769, 0.291, 0.937], ["O", 0.515, 0.5749, 0.7988], ["N", 0.9901, 0.4375, 0.4425], ["Zn", 0.5648, 0.2231, 0.7034], ["O", 0.2732, 0.6308, 0.6742], ["N", 0.3316, 0.0422, 0.1181], ["Zn", 0.2743, 0.369, 0.503], ["Zn", 0.7362, 0.3645, 0.1527], ["Zn", 0.9136, 0.6307, 0.329], ["O", 0.2525, 0.8976, 0.9033], ["Zn", 0.109, 0.5235, 0.3821], ["O", 0.924, 0.0528, 0.0806], ["N", 0.2186, 0.782, 0.121], ["Zn", 0.8122, 0.7496, 0.9485], ["Zn", 0.3073, 0.2769, 0.7713], ["Zn", 0.42, 0.6663, 0.6898], ["Zn", 0.1352, 0.1919, 0.6187], ["Zn", 0.1861, 0.4175, 0.9782], ["O", 0.1994, 0.9271, 0.3413], ["Zn", 0.4689, 0.0929, 0.4662], ["Zn", 0.7066, 0.3004, 0.5555], ["N", 0.7924, 0.0331, 0.307], ["O", 0.9022, 0.6668, 0.8446], ["O", 0.4571, 0.5963, 0.5516], ["Hf", 0.1831, 0.0094, 0.7789], ["O", 0.906, 0.0287, 0.7456], ["O", 0.6704, 0.7763, 0.8802], ["N", 0.0205, 0.1641, 0.311], ["O", 0.3745, 0.3118, 0.1719], ["O", 0.6126, 0.9322, 0.1075], ["N", 0.1742, 0.2699, 0.0478], ["N", 0.3856, 0.9631, 0.4828], ["O", 0.828, 0.7506, 0.1047], ["Zn", 0.806, 0.7184, 0.5328], ["N", 0.7194, 0.2317, 0.6898], ["Zn", 0.4776, 0.0261, 0.0699], ["Zn", 0.8748, 0.9088, 0.3672], ["Zn", 0.805, 0.5999, 0.1317], ["Zn", 0.5458, 0.5302, 0.1443], ["O", 0.7458, 0.2063, 0.1704], ["O", 0.8131, 0.525, 0.28], ["Zn", 0.2462, 0.9299, 0.0539], ["O", 0.598, 0.3998, 0.2132], ["O", 0.3985, 0.7333, 0.9301], ["O", 0.4633, 0.2828, 0.8066], ["O", 0.9708, 0.2127, 0.5889], ["Hf", 0.9138, 0.0532, 0.9034], ["Zn", 0.0853, 0.0196, 0.3072], ["O", 0.5904, 0.6632, 0.0758], ["Zn", 0.5205, 0.2726, 0.947], ["O", 0.3219, 0.3811, 0.6468], ["N", 0.9182, 0.2453, 0.8851], ["O", 0.5028, 0.4444, 0.9974], ["O", 0.3384, 0.7091, 0.383], ["Zn", 0.0961, 0.2786, 0.1805], ["O", 0.6048, 0.4331, 0.5901], ["N", 0.134, 0.6843, 0.8633], ["O", 0.5448, 0.1623, 0.3328], ["Hf", 0.4077, 0.8859, 0.846], ["Zn", 0.6294, 0.766, 0.7258], ["Zn", 0.7034, 0.1682, 0.3412], ["O", 0.5083, 0.9729, 0.9238], ["Zn", 0.9768, 0.1248, 0.4646], ["O", 0.0781, 0.0401, 0.9098], ["O", 0.3405, 0.9907, 0.7375], ["Zn", 0.3647, 0.455, 0.0968], ["O", 0.1529, 0.0296, 0.6149], ["Zn", 0.616, 0.5973, 0.5355], ["Zn", 0.1486, 0.5439, 0.1694], ["Zn", 0.427, 0.9139, 0.6173], ["Zn", 0.67, 0.4664, 0.338], ["Zn", 0.2142, 0.4865, 0.7175], ["Zn", 0.032, 0.5624, 0.8366], ["O", 0.2789, 0.4236, 0.8518], ["Zn", 0.8039, 0.61, 0.7526], ["Zn", 0.0034, 0.9614, 0.639], ["O", 0.4102, 0.5693, 0.2241], ["N", 0.8946, 0.7548, 0.4218], ["O", 0.2456, 0.5243, 0.4449], ["Zn", 0.5462, 0.6706, 0.9274], ["Zn", 0.6996, 0.9775, 0.2101], ["O", 0.9171, 0.8807, 0.9463], ["Zn", 0.038, 0.3001, 0.7874]]}, "run_times": ["r²SCAN and HSE06 on the channel's crystal in our DFT code (8 atoms): 26 s on 16 vCPUs (Intel Xeon).", "melt, quench and vibrations of the glass with PET-MAD, 6 runs (137 atoms): 4,224 to 4,928 s each on 4 vCPUs (AMD EPYC).", "r²SCAN relaxation of the glass in our DFT code, 6 runs (137 atoms): 368 to 1,154 s each on 16 vCPUs (AMD EPYC, Intel Xeon).", "levels of the glass in our DFT code, once with HSE06 and twice with dielectric-dependent PBE0, 6 runs (137 atoms): 830 to 1,463 s each on 16 vCPUs (AMD EPYC, Intel Xeon).", "melt and quench of the insulator on the channel with PET-MAD, 10 runs (260 atoms): 600 to 1,435 s each on 16 vCPUs (AMD EPYC, Intel Xeon).", "r²SCAN relaxation of the stack in our DFT code, 10 runs (260 atoms): 284 to 438 s each on 16 vCPUs (AMD EPYC, Intel Xeon)."]}